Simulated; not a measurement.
{"formula": "La5Al9", "space_group": "R-3m", "property": "orbital make-up of the electronic states", "method": {"name": "r²SCAN, with Löwdin's projections of the states", "program": "our DFT code", "known_error": "In our tests on 61 crystals, our DFT code and VASP agreed within 0.05 eV on a centre and 1 point on a share nine times in ten, but another choice of orbitals often changes a share by 10 to 60% of itself, and typically moves a centre by 0.1 eV, or by 0.3 for an early metal's d and 0.7 for a metal's p."}, "notes": ["Our DFT code projects the states on free atoms' orbitals, made orthogonal by Löwdin's method, and our own script averages over energy, so counts and shares are approximate.", "A shell's centre is the mean energy of the middle 80% of its filled states, over all its element's atoms, and its marks are the means around their 10% and 90% points. Its count includes its share of the bonds, so a formally empty shell has one too.", "Energies are from the Fermi level, and states are counted down to −12 eV, or −17 for La 5d and Al 3p. A shell may have gaps between its marks, so its centre is a mean and needn't be a level. Weight in a distant band can pull a mark far out, and the centre too.", "Densities of states are of both spins, and are converged to about 5%, except beside narrow peaks and in dips. Those at the Fermi level are averaged over about 0.1 eV, so beside a steep edge they take in its tail.", "The rest of the states lies in shells that aren't named, such as most elements' outer s, or in no orbital, as between the atoms. Most metals' empty p shells aren't projected on, so their neighbours' counts and shares take in part of that weight.", "The d shell of La is wide enough to take in part of the neighbours' states, so its weight in the filled states and at the Fermi level can be too high.", "The f shell of La is empty in the free atom, so its count is mixed in from other states, and its weight in the filled states and at the Fermi level depends much on the projection."], "caution": "The crystal's structure or ground state is in some doubt; see the notes after the results.", "values": {"filled_shells": {"La 5d": {"electrons_per_atom": 2.3, "centre_eV": -1.87, "lower_mark_eV": -5.2, "upper_mark_eV": -0.2}, "La 4f": {"electrons_per_atom": 0.1, "centre_eV": -1.27, "lower_mark_eV": -3.7, "upper_mark_eV": -0.2}, "Al 3p": {"electrons_per_atom": 2.1, "centre_eV": -2.63, "lower_mark_eV": -6.6, "upper_mark_eV": -0.7}}, "states_at_the_fermi_level_per_eV_per_atom": 0.67, "mean_states_per_eV_per_atom_in_ranges_from_the_fermi_level": {"−1.5 to 0 eV": 0.59, "−0.3 to 0 eV": 0.62, "0 to 0.3 eV": 0.49, "0 to 1.5 eV": 0.71}, "shares_at_the_fermi_level_percent": {"La 5d": 55, "Al 3p": 30, "La 4f": 5, "the rest": 9}, "states_at_the_fermi_level_per_eV_per_atom_of_its_element": {"La 5d": 1.03, "La 4f": 0.098, "Al 3p": 0.32}}, "structure": {"cell": {"a": 5.719, "c": 35.007}, "sites": [["La", "3a", 0, 0, 0], ["La", "6c", 0, 0, 0.1842], ["La", "6c", 0, 0, 0.2837], ["Al", "3b", 0, 0, 0.5], ["Al", "6c", 0, 0, 0.3721], ["Al", "18h", 0.1618, 0.8382, 0.0995]], "relaxed_in": "r²SCAN", "starting_structure": "a calculated one, made by putting other elements into a structure from the Materials Project or the Crystallography Open Database and relaxing it with the learned potential PET-OMat"}, "ground_state": {"method": "r²SCAN", "program": "our DFT code", "energy_above_hull_meV_per_atom": 18, "magnetic_order": "ferromagnetic", "kind_of_order_is_decided_in_this_method": false}, "notes_on_the_results": {"notes": ["Within 1.5 eV of the Fermi level the density of states, per eV and atom and averaged over about 0.1 eV, is highest (1.37) at the upper end of that range. Within 1.5 eV of the Fermi level it is lowest (0.37) at +0.30 eV.", "The remaining notes are on the crystal's structure and ground state.", "The magnetic order is undecided, since the lowest states are too close to rank with confidence. DFT often gives a metal weak moments that the real one lacks, so this one's may not be real."]}, "run_times": {"this_property": ["Our DFT code, r²SCAN single point with density of states, 2 runs (14 atoms, 14×14×14 k-mesh for the density of states, spin-polarised): 1.9 min (7×7×7 k-mesh) and 2.3 min (11×11×11 k-mesh) on 16 vCPUs (AMD EPYC)."]}}